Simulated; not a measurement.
{"formula": "Ba2Ni(OH)6", "space_group": "P2_1/c", "property": "band gap and magnetic moments under pressure", "method": {"name": "r²SCAN+U (U = 2.4 eV on Ni), from cells of slightly less and more volume with the shape and atoms relaxed, at 0 K", "program": "dft", "known_error": "In our tests of r²SCAN on nine mostly stiff crystals without moments, the gap's dE/d ln V was on average 1.0 eV from the measured one and its dE/dP 7 meV per GPa, though a soft crystal's error per GPa can be many times that, and those tests say nothing of a magnet's slopes."}, "notes": ["The remaining notes are on the crystal's structure and ground state.", "In our tests on oxides of divalent Mn or Ni, the gap in r²SCAN with a U was mostly too narrow, by up to 1.8 eV.", "r²SCAN+U can choose the wrong magnetic order, or give one to a crystal that really has none."], "caution": "Some of these results are doubtful; see the notes after them.", "values": {"gap_slope_with_pressure_meV_per_GPa": null, "gap_slope_with_log_volume_eV": null, "least_direct_gap_slope_with_log_volume_eV": null, "log_moment_slope_with_log_volume": 0.02, "hydrostatic_bulk_modulus_GPa": 42.6}, "structure": {"cell": {"a": 5.983, "b": 6.26, "c": 10.329, "beta": 125.08}, "sites": [["Ba", "4e", 0.2686, 0.0636, 0.7473], ["Ni", "2a", 0, 0, 0], ["O", "4e", 0.1636, 0.0118, 0.2414], ["O", "4e", 0.2187, 0.7267, 0.0357], ["O", "4e", 0.3415, 0.2056, 0.042], ["H", "4e", 0.2675, 0.1762, 0.4684], ["H", "4e", 0.3194, 0.5801, 0.8075], ["H", "4e", 0.3054, 0.7224, 0.9807]], "relaxed_in": "r²SCAN+U (U = 2.4 eV on Ni)", "starting_structure": "a measured one from the Crystallography Open Database"}, "ground_state": {"method": "r²SCAN+U", "program": "dft", "energy_above_hull_meV_per_atom": 0, "band_gap_eV": 4.16, "magnetic_order": "antiferromagnetic"}, "notes_on_the_results": {"notes": ["With 2% less and more volume (steps of 0.02 in ln V), and the shape and atoms relaxed, in the same magnetic order, the pressure changes by +0.89 and −0.81 GPa, which is a bulk modulus of 42.6 GPa. Each 1% of volume changes a by 0.26%, b by 0.54% and c by 0.17%, and the angles too.", "The r²SCAN+U gap changes by +2 meV when squeezed and by −54 meV when stretched. Those make no single slope. The squeezed side alone gives a dE/d ln V of −0.08 eV and the stretched side −2.68, and neither counts as a result.", "The least direct gap changes by +44 meV when squeezed and by −58 meV when stretched. Those make no single slope. The squeezed side alone gives a dE/d ln V of −2.22 eV and the stretched side −2.88, and neither counts as a result.", "The integral of the spin density's size, which is 0.14 μB per atom, changes by −0.04% when squeezed and by +0.04% when stretched, so d ln m/d ln V is 0.02."]}, "run_times": {"this_property": ["r²SCAN+U relaxation in a fixed cell, 9 runs (30 atoms, 120 k-points, spin-polarised): from 42 s (1 step) to 92 s (6 steps) on 16 vCPUs (AMD EPYC), summing to 9.3 min.", "r²SCAN+U single point with band energies, 3 runs (30 atoms, 120 k-points, spin-polarised): from 36 s (bands at 68 k-points) to 53 s (bands at 116 k-points) on 16 vCPUs (AMD EPYC), summing to 2.2 min.", "Together these used 3.1 vCPU-hours."]}}